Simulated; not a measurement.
{"formula": "C9H10N4O", "space_group": "P-1", "property": "refractive index and optical absorption", "method": {"name": "r²SCAN+rVV10 by independent particles, moved to HSE06's gap, without excitons, local fields, phonons or spin–orbit coupling", "program": "dft", "known_error": "In our tests on three crystals of molecules or rare-gas atoms the refractive index was 6 to 9% too high, partly because their relaxed cells are denser than the measured ones."}, "notes": ["Local fields, which are strong in a molecule or a molecular ion, would lower the index most along its bonds, and can halve the birefringence, though they hardly changed a carbonate's.", "The onsets rest on HSE06's gap, which is too narrow in such crystals, and leave out excitons, which lower a real edge and so take back much of that error, or reverse it. In our two tests, that gap lay 0.3 and 0.4 eV above the measured edge of absorption.", "The remaining notes are on the crystal's structure and ground state.", "In a crystal of molecules, the gap in r²SCAN+rVV10 was typically 35 to 45% narrower than by G₀W₀ in our tests."], "structure": {"cell": {"a": 6.952, "b": 7.766, "c": 9.439, "alpha": 107.72, "beta": 89.69, "gamma": 111.68}, "sites": [["C", "2i", 0.0118, 0.2796, 0.0582], ["C", "2i", 0.0154, 0.4815, 0.7226], ["C", "2i", 0.0346, 0.2358, 0.5], ["C", "2i", 0.0734, 0.6573, 0.4178], ["C", "2i", 0.2154, 0.5156, 0.7795], ["C", "2i", 0.235, 0.2688, 0.5568], ["C", "2i", 0.3234, 0.4088, 0.6963], ["C", "2i", 0.3739, 0.0959, 0.3407], ["C", "2i", 0.4733, 0.0817, 0.8282], ["H", "2i", 0.0391, 0.6568, 0.0154], ["H", "2i", 0.0393, 0.876, 0.6067], ["H", "2i", 0.134, 0.2325, 0.0106], ["H", "2i", 0.121, 0.8439, 0.9301], ["H", "2i", 0.228, 0.6809, 0.4616], ["H", "2i", 0.2324, 0.2501, 0.2748], ["H", "2i", 0.2901, 0.6234, 0.8871], ["H", "2i", 0.3446, 0.1301, 0.1369], ["H", "2i", 0.4177, 0.1081, 0.5534], ["H", "2i", 0.478, 0.4331, 0.7415], ["O", "2i", 0.1034, 0.4231, 0.2022], ["N", "2i", 0.2911, 0.1447, 0.2393], ["N", "2i", 0.3483, 0.1554, 0.4856], ["N", "2i", 0.4264, 0.1486, 0.9453], ["N", "2i", 0.4869, 0.984, 0.3075]], "relaxed_in": "r²SCAN+rVV10", "starting_structure": "a measured one from the Crystallography Open Database"}, "values": {"refractive_index_at_long_wavelengths": 1.77, "electronic_permittivity": 3.12, "refractive_index_at_589_nm": 1.82, "refractive_index_at_589_nm_by_polarisation": {"at 37° from b": 1.53, "at 39° from a": 1.77, "at 53° from c": 2.1}, "birefringence_at_long_wavelengths": 0.501, "birefringence_at_589_nm": 0.571, "abbe_number": 21, "onset_of_direct_absorption_at_1_per_μm_eV": 4.56, "onset_above_band_gap_eV": 0.08, "onset_of_direct_absorption_at_10_per_μm_eV": 4.63, "direct_absorption_at_589_nm_per_μm": 0, "efficiency_of_an_ideal_solar_cell_0.5_μm_thick_by_direct_absorption_percent": 0.0}, "ground_state": {"method": "r²SCAN+rVV10", "program": "dft", "energy_above_hull_meV_per_atom": 208, "magnetic_order": "none"}, "notes_on_the_results": {"notes": ["Every transition is moved up by 0.82 eV, which makes the least direct gap 4.56 eV, as in HSE06. The band gap in HSE06 is 4.48 eV, and without phonons nothing is absorbed between the two.", "The transition across r²SCAN+rVV10's least direct gap, at Γ, is weak: its Kane energy 2|p|²/m is 0.93 eV, as a mean over polarisations. The first transition at that point whose mean Kane energy is 1 eV or more lies 0.34 eV higher. But absorption is strong just above that gap, so the transition across the least direct gap doesn't describe the edge.", "Some polarisation reaches 1 per μm at 4.56 eV, and at 4.74 eV all of them do, a spread of 0.19 eV. The first polarisation lies at 38° from c and the last at 31° from b, 89° apart.", "Up to 12 eV, the mean ε₂, smoothed by 0.1 eV, has peaks of 8.0 at 4.9 eV, 2.9 at 5.9 eV, 2.1 at 6.9 eV and 1.8 at 8.2 eV.", "The remaining notes are on the crystal's structure and ground state.", "Its volume ends 8% smaller and its cell's b ends 8% shorter than in the measured structure from which it began. The calculation leaves out thermal and zero-point expansion."]}, "run_times": {"this_property": ["HSE06 single point with band energies (48 atoms, 18 k-points, bands at 6 k-points): 22 s on 16 vCPUs (AMD EPYC).", "r²SCAN+rVV10 single point with independent-particle optics (48 atoms, 48 k-points, 184 bands, k·p interpolation between the k-points): 39 s on 16 vCPUs (AMD EPYC).", "r²SCAN+rVV10 single point with independent-particle optics (48 atoms, 48 k-points, 1 k-point for the optics, 71 empty bands): 32 s on 16 vCPUs (AMD EPYC).", "Together these used 25 vCPU-minutes."]}}